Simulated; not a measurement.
{"formula": "Sc6Mg2Fe", "space_group": "Amm2", "property": "magnetic ground state among collinear orders", "method": {"name": "r²SCAN", "program": "dft", "known_error": "On metals of V to Ni other than oxides and halides in our tests, it told rightly whether a magnet has a net moment or is an antiferromagnet in 82 of 96, made strong magnets' net moments 14% too large on average, and gave moments to 13 of 22 that have no magnetic order. Its competing phases and elements may have used any of our builds. Put on one zero, their energies agreed within 0.13 meV per atom in nine of ten, but about one magnetic run in fifty ended in another state."}, "notes": ["The moments are spins alone, and a site's is that within a sphere whose radius is about 0.4 of its atom's shortest bond.", "A label such as Sc1 counts that element's sites, in the structure's order.", "The polarisation is averaged over about 0.1 eV.", "Moments that are too large can reverse the polarisation's sign, as they do in iron.", "r²SCAN puts the magnetic metals Cr, Fe and Co too low in energy beside many of their compounds, so one that has been made can seem unstable, most of all where that element is among its competing phases.", "In our tests r²SCAN made most magnetic metals' net moments too large, a few by over half. A weak moment can be several times too large, and even a large one may not be real."], "caution": "Some of these results are doubtful; see the notes after them.", "structure": {"cell": {"a": 3.424, "b": 14.386, "c": 8.465}, "sites": [["Sc", "2a", 0, 0, 0], ["Sc", "2b", 0.5, 0, 0.3511], ["Sc", "4d", 0, 0.1152, 0.616], ["Sc", "4e", 0.5, 0.1813, 0.9253], ["Mg", "4d", 0, 0.1707, 0.242], ["Fe", "2b", 0.5, 0, 0.7624]], "relaxed_in": "r²SCAN", "starting_structure": "a calculated one from the Alexandria database"}, "values": {"magnetic_order": "ferrimagnetic", "kind_of_order_is_decided_in_this_method": true, "net_moment_μB_per_formula_unit": 0.19, "magnetisation_T": 0.011, "site_moments_μB": {"Sc1": -0.29, "Sc2": 0.19, "Sc3": -0.13, "Sc4": -0.27, "Mg": -0.08, "Fe": 2.13}, "spin_polarisation_at_fermi_level_percent": 13, "list_of_orders": [{"order": "parallel spins on Fe", "energy_meV_per_magnetic_atom": 0}, {"order": "spins opposed in none of the Fe–Fe pairs at 3.42 Å and half at 8.35 Å", "energy_meV_per_magnetic_atom": 27}, {"order": "spins opposed in none of the Fe–Fe pairs at 3.42 Å and 3/4 at 8.35 Å", "energy_meV_per_magnetic_atom": 33}, {"order": "spins opposed in none of the Fe–Fe pairs at 3.42 Å and all at 8.35 Å", "energy_meV_per_magnetic_atom": 36}, {"order": "spins opposed in all of the Fe–Fe pairs at 3.42 Å and none at 8.35 Å", "energy_meV_per_magnetic_atom": 183}]}, "ground_state": {"method": "r²SCAN", "program": "dft", "energy_above_hull_meV_per_atom": 98}, "notes_on_the_results": {"notes": ["By their coarse meshes of k-points, the list's energies can be several meV off.", "The sites' moments are largely cancelled by an opposed spin that is spread over the other atoms and between them.", "This is the lowest state found from 14 collinear starts. The list's distances and energies, per Fe, are from rougher runs with fewer k-points, on the structure relaxed from parallel spins. With the two compared states relaxed and with the full k-points, the best other state whose large spins aren't parallel lies 16.7 meV per Fe higher. The list leaves out further states, from +117 up."]}}